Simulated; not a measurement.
{"material": "amorphous Si₀.₉B₀.₁O₁.₉₅ on monolayer WSe₂", "family": "amorphous insulators on monolayer channels", "design": {"channel": "WSe2", "host": "Si", "guest": "B", "share": 0.1, "nitrogen": 0}, "what": "one periodic stack of amorphous Si₀.₉B₀.₁O₁.₉₅ and monolayer WSe₂, with two interfaces", "formula": "W12B4H8O90Se24Si40", "method": "A stack is periodic, with one perfect trigonal prismatic sheet of 12 formula units between the two faces of a film of the insulator. The film was melted and quenched alone by the learned potential PET-MAD, with every mass set to 25 u, and four hydrogens on each face, which extra anions balance (two H₂O in an oxide). Restraints kept it within 21 Å, the anions apart, and each hydrogen on an anion near its face. That potential, with D3's dispersion, laid the sheet on the film and set the stack's height. Then r²SCAN+rVV10 relaxed its atoms for up to about eight steps at Γ, and r²SCAN at one other k-point lined up the sheet and the film's middle by the potentials at their atoms. The insulator's edges are medians over 6 cells of the glass alone, which PET-MAD quenched and r²SCAN relaxed. They are from PBE0 with 1/ε∞ of exact exchange, in one snapshot of PET-MAD's zero-point and 300 K vibrations. The sheet is cut from the 2H crystal, as r²SCAN+rVV10 relaxes that. Its edges are the free sheet's in HSE06, each moved as spin–orbit coupling moves r²SCAN's. The code is our DFT code, but for the crystal, the spin–orbit shifts and the glass's ε∞, which are VASP's.", "check_against_measurements": {"summary": "This method failed its check, against 20 barriers for holes by photoemission on MoS₂ and WS₂ of one or more layers. A change of insulator was 1.31 eV off (root mean square), where 0.5 was allowed and predicting no change gives 1.28. The values were 1.0 eV off, and the worst, one each of TiO₂ and ZnO, 2.5 eV. Three changes of channel on silica were 0.95 eV off, against 0.57. Six conduction edges by internal photoemission were from 0.4 eV too low to 1.4 eV too high. These figures are from before hydrogen was tethered to the anions in the melt. The channel's gap, which the barrier for electrons subtracts, is unchecked, as are the density, the permittivity and the bonds.", "properties": {}}, "caveats": ["The barriers rest on the dipoles of the film's faces, which the potential and the assumed amount of hydrogen set, and the standard errors leave that out. The potential feels no long-range field, and nothing keeps a film unpolarised. So a stack's barriers are for the film's middle, between faces whose own can differ by 2 eV. An insulator that is grown on a sheet may meet it quite differently, and its screening of the sheet's gap isn't included.", "A stack has a gap if r²SCAN gives it over 0.3 eV at its one k-point. The others are averaged in, and the mean is unsound if they are the majority.", "By our own rule, a cell is partly crystallised if its cations' strongest Bragg peak is over half a perfect crystal's. Glassy ones have 0.15 to 0.4 of it, and some lie between.", "The hybrid's gaps of these glasses can miss those of real films by about 2 eV either way. Silica's is 9.9 eV against a measured 8.9 (Afanas'ev and Stesmans, 2000).", "The quick quench leaves defects in some films, such as molecules of water, or silicon with under four anions."], "against_photoemission": "This very pair wasn't compared. In the check's SiO₂ on multilayer WSe₂, the insulator's conduction edge over the channel's valence edge is 0.41 eV below one group's measured value. This design may miss by another amount.", "this_stack": {"electron_barrier_ev": 3.093, "hole_barrier_ev": 5.164, "r2scan_gap_at_one_k_point_ev": 2.217}, "mean_of_all_stacks": {"electron_barrier_ev": 2.631, "hole_barrier_ev": 5.627, "percent_with_a_gap": 93.75}, "partly_crystallised": false, "strongest_bragg_peak_of_the_cations": 0.212, "closest_pair_across_without_hydrogen": {"atoms": "Se–Si", "angstrom": 2.38}, "hydrogens_on_no_anion": 0, "oxygens_with_two_or_more_hydrogens": 1, "silicons_with_under_four_anions": 1, "quench_ps": 13.8, "structure_from_learned_potential": {"lattice_angstrom": [[11.424, 0.0, 0.0], [-5.712, 9.894, 0.0], [0.0, 0.0, 27.886]], "sites_fractional": [["W", 0.1597, 0.6948, 0.0506], ["Se", 0.8265, 0.3608, 0.9901], ["Se", 0.8251, 0.3592, 0.1091], ["W", 0.3259, 0.0271, 0.0501], ["Se", 0.9931, 0.6935, 0.9904], ["Se", 0.9925, 0.6939, 0.1099], ["W", 0.1565, 0.191, 0.0502], ["Se", 0.8261, 0.8598, 0.9905], ["Se", 0.827, 0.8605, 0.1093], ["W", 0.3264, 0.5321, 0.0512], ["Se", 0.9921, 0.1937, 0.9903], ["Se", 0.9925, 0.194, 0.1097], ["W", 0.492, 0.8608, 0.0509], ["Se", 0.1596, 0.529, 0.991], ["Se", 0.1577, 0.5274, 0.1105], ["W", 0.4962, 0.3613, 0.0502], ["Se", 0.1594, 0.0266, 0.9902], ["Se", 0.1595, 0.027, 0.1099], ["W", 0.6594, 0.6938, 0.0503], ["Se", 0.3258, 0.3637, 0.9939], ["Se", 0.3262, 0.3606, 0.1094], ["W", 0.8268, 0.0273, 0.0499], ["Se", 0.4935, 0.6964, 0.9915], ["Se", 0.4941, 0.6954, 0.1108], ["W", 0.6593, 0.1938, 0.0497], ["Se", 0.3263, 0.8604, 0.9906], ["Se", 0.3256, 0.8614, 0.1104], ["W", 0.8266, 0.527, 0.0502], ["Se", 0.4929, 0.1937, 0.9902], ["Se", 0.4932, 0.194, 0.1096], ["W", 0.9938, 0.8606, 0.05], ["Se", 0.6614, 0.5285, 0.9906], ["Se", 0.6603, 0.5272, 0.11], ["W", 0.9926, 0.3607, 0.0501], ["Se", 0.6591, 0.0259, 0.9906], ["Se", 0.6601, 0.0282, 0.1094], ["O", 0.5516, 0.4344, 0.4321], ["O", 0.9382, 0.4009, 0.503], ["O", 0.2378, 0.3774, 0.7117], ["O", 0.5054, 0.6434, 0.5811], ["Si", 0.5013, 0.3378, 0.6843], ["O", 0.1009, 0.285, 0.6344], ["O", 0.2326, 0.0092, 0.6799], ["Si", 0.2871, 0.1942, 0.8433], ["O", 0.4442, 0.8097, 0.4753], ["O", 0.021, 0.2146, 0.8423], ["Si", 0.6213, 0.6158, 0.5602], ["O", 0.9304, 0.9417, 0.4771], ["O", 0.7007, 0.1385, 0.4527], ["Si", 0.8118, 0.1362, 0.5908], ["O", 0.842, 0.4845, 0.8638], ["Si", 0.5271, 0.2388, 0.7845], ["O", 0.3188, 0.5609, 0.3054], ["O", 0.6574, 0.4119, 0.6681], ["O", 0.8401, 0.2368, 0.2419], ["O", 0.4843, 0.8723, 0.7985], ["Si", 0.1662, 0.354, 0.8359], ["O", 0.974, 0.2465, 0.7168], ["O", 0.0757, 0.445, 0.2682], ["Si", 0.7225, 0.1408, 0.3961], ["O", 0.9345, 0.0987, 0.2909], ["Si", 0.8157, 0.0881, 0.2561], ["Si", 0.1896, 0.397, 0.4815], ["O", 0.1038, 0.4937, 0.6766], ["O", 0.5704, 0.7641, 0.3334], ["Si", 0.7684, 0.788, 0.8214], ["Si", 0.2017, 0.8803, 0.712], ["Si", 0.765, 0.5628, 0.6499], ["Si", 0.2317, 0.6445, 0.6851], ["Si", 0.4737, 0.4701, 0.4734], ["O", 0.7279, 0.7377, 0.5257], ["Si", 0.0011, 0.065, 0.8276], ["O", 0.5724, 0.1243, 0.7813], ["O", 0.4907, 0.5432, 0.9071], ["Si", 0.9806, 0.6182, 0.584], ["O", 0.4773, 0.2473, 0.7314], ["Si", 0.8271, 0.7743, 0.4801], ["Si", 0.8925, 0.7182, 0.7414], ["O", 0.4073, 0.2398, 0.6416], ["O", 0.1791, 0.4765, 0.803], ["O", 0.6668, 0.0028, 0.2803], ["O", 0.9909, 0.0645, 0.7701], ["O", 0.432, 0.7224, 0.8628], ["O", 0.3187, 0.9314, 0.7529], ["O", 0.8632, 0.5881, 0.7741], ["Si", 0.4759, 0.745, 0.6121], ["O", 0.2464, 0.5578, 0.4749], ["Si", 0.4034, 0.6923, 0.3376], ["O", 0.8551, 0.5471, 0.5461], ["O", 0.2202, 0.3198, 0.268], ["O", 0.8238, 0.0112, 0.2085], ["Si", 0.9283, 0.0864, 0.7219], ["Si", 0.7126, 0.5295, 0.4215], ["O", 0.5461, 0.4838, 0.5252], ["Si", 0.0111, 0.3266, 0.3909], ["B", 0.2774, 0.5578, 0.7705], ["Si", 0.0172, 0.4038, 0.5523], ["Si", 0.1821, 0.4175, 0.2975], ["O", 0.7216, 0.0991, 0.6393], ["O", 0.3125, 0.3644, 0.4762], ["O", 0.7157, 0.2025, 0.8736], ["O", 0.9924, 0.0471, 0.6773], ["O", 0.3502, 0.6622, 0.6488], ["O", 0.8748, 0.9291, 0.8497], ["B", 0.0268, 0.9102, 0.4939], ["O", 0.7656, 0.9966, 0.7185], ["Si", 0.6559, 0.9748, 0.6775], ["O", 0.7551, 0.6856, 0.4329], ["O", 0.9679, 0.77, 0.4907], ["Si", 0.4117, 0.8735, 0.5217], ["O", 0.7477, 0.6465, 0.8435], ["Si", 0.65, 0.1389, 0.5066], ["O", 0.8463, 0.4234, 0.3001], ["O", 0.1183, 0.3518, 0.3492], ["Si", 0.3858, 0.666, 0.4493], ["Si", 0.8139, 0.4304, 0.5065], ["Si", 0.2803, 0.0912, 0.6302], ["O", 0.1254, 0.3604, 0.535], ["O", 0.3541, 0.6644, 0.3927], ["O", 0.1581, 0.1032, 0.6059], ["O", 0.8772, 0.177, 0.3832], ["O", 0.306, 0.005, 0.5898], ["O", 0.6347, 0.3854, 0.8053], ["O", 0.7936, 0.4829, 0.4562], ["O", 0.2704, 0.3082, 0.8136], ["O", 0.6054, 0.8394, 0.6457], ["O", 0.2025, 0.7664, 0.677], ["O", 0.7012, 0.2572, 0.371], ["O", 0.4492, 0.8337, 0.5729], ["Si", 0.04, 0.1243, 0.6261], ["Si", 0.771, 0.5253, 0.8222], ["O", 0.0786, 0.5541, 0.5753], ["O", 0.9095, 0.0704, 0.5917], ["O", 0.3414, 0.2615, 0.8964], ["O", 0.9172, 0.4842, 0.2105], ["O", 0.831, 0.7997, 0.7688], ["Si", 0.102, 0.3536, 0.6849], ["O", 0.6211, 0.997, 0.3731], ["O", 0.7251, 0.0857, 0.5423], ["B", 0.3699, 0.4607, 0.7245], ["O", 0.0534, 0.8155, 0.7354], ["O", 0.6965, 0.5993, 0.6061], ["O", 0.5279, 0.9639, 0.7062], ["O", 0.3976, 0.1667, 0.8201], ["O", 0.4932, 0.6159, 0.4582], ["O", 0.0774, 0.3204, 0.4406], ["O", 0.4919, 0.0348, 0.5127], ["Si", 0.1901, 0.9001, 0.5529], ["O", 0.2205, 0.407, 0.8904], ["O", 0.4714, 0.4569, 0.7008], ["O", 0.4111, 0.8331, 0.3173], ["O", 0.3927, 0.5485, 0.7615], ["O", 0.6796, 0.289, 0.5204], ["Si", 0.5772, 0.9109, 0.3241], ["O", 0.8083, 0.6726, 0.6921], ["O", 0.7624, 0.5118, 0.369], ["O", 0.9047, 0.5698, 0.6349], ["O", 0.9035, 0.2993, 0.5891], ["B", 0.5162, 0.7942, 0.8266], ["O", 0.631, 0.7903, 0.8175], ["O", 0.0634, 0.7813, 0.5824], ["Si", 0.8186, 0.4095, 0.3571], ["O", 0.2537, 0.827, 0.5216], ["O", 0.9561, 0.4337, 0.3849], ["O", 0.1439, 0.9851, 0.5175], ["Si", 0.3568, 0.4085, 0.909], ["O", 0.1371, 0.0631, 0.8456], ["Si", 0.9203, 0.396, 0.2558], ["Si", 0.4752, 0.97, 0.7598], ["O", 0.2612, 0.6466, 0.7427], ["H", 0.9258, 0.1122, 0.3247], ["H", 0.7608, 0.9997, 0.1834], ["H", 0.1473, 0.2271, 0.2678], ["H", 0.8749, 0.5371, 0.2168], ["H", 0.4604, 0.6642, 0.8793], ["H", 0.6379, 0.1691, 0.8942], ["H", 0.8062, 0.3875, 0.868], ["H", 0.6797, 0.1596, 0.8429]]}, "structure_after_r2scan": {"lattice_angstrom": [[11.424, 0.0, 0.0], [-5.712, 9.894, 0.0], [0.0, 0.0, 27.886]], "sites_fractional": [["W", 0.1387, 0.7102, 0.0474], ["Se", 0.8072, 0.3776, 0.9876], ["Se", 0.8068, 0.3773, 0.1067], ["W", 0.3066, 0.0461, 0.0474], ["Se", 0.9734, 0.7106, 0.9869], ["Se", 0.9731, 0.7112, 0.1073], ["W", 0.1347, 0.206, 0.0474], ["Se", 0.8062, 0.877, 0.9871], ["Se", 0.8064, 0.8759, 0.106], ["W", 0.307, 0.551, 0.0477], ["Se", 0.9721, 0.2106, 0.9867], ["Se", 0.9729, 0.211, 0.1076], ["W", 0.4741, 0.8779, 0.0479], ["Se", 0.1395, 0.5458, 0.987], ["Se", 0.1394, 0.5451, 0.108], ["W", 0.4789, 0.3785, 0.0473], ["Se", 0.1396, 0.0433, 0.9868], ["Se", 0.1387, 0.0433, 0.1076], ["W", 0.6382, 0.7091, 0.0468], ["Se", 0.3065, 0.3797, 0.992], ["Se", 0.3068, 0.3781, 0.1058], ["W", 0.8072, 0.0451, 0.0471], ["Se", 0.4738, 0.714, 0.9872], ["Se", 0.4745, 0.7123, 0.1079], ["W", 0.6396, 0.2104, 0.0475], ["Se", 0.3068, 0.8782, 0.988], ["Se", 0.306, 0.8781, 0.1071], ["W", 0.807, 0.5453, 0.0472], ["Se", 0.4751, 0.2105, 0.9873], ["Se", 0.474, 0.2112, 0.1077], ["W", 0.9743, 0.8772, 0.0469], ["Se", 0.6422, 0.545, 0.9866], ["Se", 0.6412, 0.545, 0.1075], ["W", 0.975, 0.378, 0.0473], ["Se", 0.6396, 0.0438, 0.9876], ["Se", 0.6407, 0.0447, 0.1074], ["O", 0.5593, 0.434, 0.4333], ["O", 0.9476, 0.3999, 0.503], ["O", 0.2471, 0.3702, 0.7105], ["O", 0.5115, 0.6369, 0.5847], ["Si", 0.5089, 0.333, 0.6879], ["O", 0.1002, 0.2795, 0.6359], ["O", 0.2348, 0.004, 0.6836], ["Si", 0.289, 0.195, 0.8459], ["O", 0.4483, 0.8068, 0.476], ["O", 0.015, 0.2022, 0.8384], ["Si", 0.6261, 0.6078, 0.5633], ["O", 0.9362, 0.9373, 0.4819], ["O", 0.7026, 0.1362, 0.4523], ["Si", 0.8216, 0.1304, 0.5888], ["O", 0.8557, 0.4783, 0.8641], ["Si", 0.5296, 0.2349, 0.7887], ["O", 0.3225, 0.5587, 0.3062], ["O", 0.6662, 0.4049, 0.6731], ["O", 0.837, 0.2388, 0.2436], ["O", 0.5197, 0.8738, 0.7879], ["Si", 0.158, 0.3441, 0.8332], ["O", 0.9829, 0.2394, 0.7199], ["O", 0.0809, 0.4367, 0.2674], ["Si", 0.7271, 0.1397, 0.3958], ["O", 0.9371, 0.1006, 0.2889], ["Si", 0.8167, 0.0906, 0.255], ["Si", 0.1965, 0.3929, 0.4816], ["O", 0.1089, 0.4879, 0.6803], ["O", 0.576, 0.7631, 0.3331], ["Si", 0.7697, 0.7768, 0.8252], ["Si", 0.2031, 0.8741, 0.7156], ["Si", 0.7716, 0.554, 0.6527], ["Si", 0.2351, 0.6404, 0.6875], ["Si", 0.4811, 0.4679, 0.475], ["O", 0.7351, 0.7311, 0.5297], ["Si", 0.0034, 0.0548, 0.8273], ["O", 0.5731, 0.1195, 0.7838], ["O", 0.4717, 0.5525, 0.9027], ["Si", 0.9868, 0.6104, 0.5865], ["O", 0.4776, 0.2444, 0.736], ["Si", 0.8344, 0.7701, 0.484], ["Si", 0.8945, 0.7123, 0.7441], ["O", 0.4172, 0.233, 0.6451], ["O", 0.173, 0.4635, 0.7982], ["O", 0.6688, 0.0008, 0.28], ["O", 0.9921, 0.0462, 0.7695], ["O", 0.4, 0.6925, 0.8415], ["O", 0.3246, 0.9232, 0.7548], ["O", 0.8668, 0.5811, 0.7755], ["Si", 0.4797, 0.7398, 0.6139], ["O", 0.2525, 0.5536, 0.4753], ["Si", 0.4092, 0.6901, 0.3382], ["O", 0.8625, 0.5417, 0.5481], ["O", 0.2335, 0.3195, 0.2698], ["O", 0.8262, 0.0188, 0.2066], ["Si", 0.931, 0.0776, 0.7228], ["Si", 0.7207, 0.5288, 0.4235], ["O", 0.5512, 0.4787, 0.527], ["Si", 0.0168, 0.3232, 0.3915], ["B", 0.2837, 0.555, 0.772], ["Si", 0.0252, 0.3999, 0.5523], ["Si", 0.1879, 0.4135, 0.2978], ["O", 0.7327, 0.0934, 0.6374], ["O", 0.32, 0.3614, 0.4765], ["O", 0.7381, 0.2, 0.8708], ["O", 0.9902, 0.0384, 0.6767], ["O", 0.3497, 0.6593, 0.6488], ["O", 0.8807, 0.9197, 0.8508], ["B", 0.0331, 0.906, 0.4985], ["O", 0.7677, 0.9945, 0.7193], ["Si", 0.6611, 0.9751, 0.6773], ["O", 0.7634, 0.6845, 0.4361], ["O", 0.9751, 0.7658, 0.4941], ["Si", 0.4183, 0.87, 0.5231], ["O", 0.7566, 0.6384, 0.8472], ["Si", 0.6562, 0.1345, 0.5069], ["O", 0.8602, 0.4301, 0.3017], ["O", 0.1228, 0.3485, 0.3495], ["Si", 0.3926, 0.6631, 0.4503], ["Si", 0.8216, 0.4264, 0.5081], ["Si", 0.2873, 0.0865, 0.6342], ["O", 0.1333, 0.3563, 0.5353], ["O", 0.3636, 0.6615, 0.3937], ["O", 0.1691, 0.1038, 0.6091], ["O", 0.8818, 0.1745, 0.384], ["O", 0.3111, 0.997, 0.5943], ["O", 0.6412, 0.3801, 0.8087], ["O", 0.7987, 0.4799, 0.4585], ["O", 0.2685, 0.3026, 0.8137], ["O", 0.6063, 0.8341, 0.6486], ["O", 0.1996, 0.7588, 0.6801], ["O", 0.7088, 0.2579, 0.3707], ["O", 0.4589, 0.8296, 0.5736], ["Si", 0.0459, 0.1204, 0.6267], ["Si", 0.7796, 0.5186, 0.8246], ["O", 0.0864, 0.5486, 0.5768], ["O", 0.9217, 0.0674, 0.5892], ["O", 0.3371, 0.2685, 0.8982], ["O", 0.9333, 0.4917, 0.2116], ["O", 0.8209, 0.7836, 0.7707], ["Si", 0.108, 0.3477, 0.6873], ["O", 0.6255, 0.996, 0.3728], ["O", 0.734, 0.0795, 0.5405], ["B", 0.3767, 0.4557, 0.7252], ["O", 0.0564, 0.814, 0.7402], ["O", 0.6994, 0.5853, 0.6086], ["O", 0.5363, 0.9807, 0.7027], ["O", 0.4022, 0.1672, 0.8251], ["O", 0.5007, 0.6145, 0.4608], ["O", 0.0845, 0.3154, 0.4409], ["O", 0.4982, 0.0314, 0.5145], ["Si", 0.1963, 0.8937, 0.5569], ["O", 0.2032, 0.4, 0.8878], ["O", 0.4808, 0.4551, 0.7015], ["O", 0.4146, 0.8301, 0.3187], ["O", 0.3966, 0.5409, 0.7623], ["O", 0.6881, 0.2845, 0.522], ["Si", 0.581, 0.9092, 0.3239], ["O", 0.8193, 0.67, 0.6928], ["O", 0.7728, 0.5134, 0.3713], ["O", 0.9095, 0.5579, 0.6369], ["O", 0.9091, 0.2937, 0.5878], ["B", 0.5165, 0.7803, 0.819], ["O", 0.6313, 0.7769, 0.8279], ["O", 0.0689, 0.7738, 0.5858], ["Si", 0.8281, 0.411, 0.3581], ["O", 0.2601, 0.8229, 0.5245], ["O", 0.963, 0.4316, 0.387], ["O", 0.1502, 0.9801, 0.5222], ["Si", 0.3436, 0.4133, 0.9081], ["O", 0.1411, 0.0601, 0.8469], ["Si", 0.9276, 0.3983, 0.2562], ["Si", 0.4845, 0.9708, 0.7579], ["O", 0.2746, 0.6485, 0.7439], ["H", 0.9289, 0.1084, 0.3231], ["H", 0.7678, 0.0117, 0.1805], ["H", 0.1635, 0.2263, 0.2669], ["H", 0.8698, 0.5234, 0.2116], ["H", 0.4208, 0.6397, 0.865], ["H", 0.6712, 0.1521, 0.8952], ["H", 0.8216, 0.3816, 0.8683], ["H", 0.6959, 0.1538, 0.8411]]}, "definitions": "The barrier for holes is the channel's valence edge less the insulator's, and that for electrons is the insulator's conduction edge less the channel's. By our own rule, the glass's valence edge passes over one filled level for every 20 anions, which in oxides usually puts it 0.2 to 0.7 eV under the highest, and with nitrogen can put it further. Its conduction edge passes over up to as many empty levels that are spread over fewer than ten atoms.", "run_times": ["r²SCAN and HSE06 on the channel in our DFT code, 2 runs (3 to 12 atoms): 24 to 45 s each on 16 vCPUs (AMD EPYC, Intel Xeon).", "melt, quench and vibrations of the glass with PET-MAD, 6 runs (118 atoms): 2,269 to 2,342 s each on 4 vCPUs (AMD EPYC).", "r²SCAN relaxation of the glass in our DFT code, 6 runs (118 atoms): 123 to 298 s each on 16 vCPUs (AMD EPYC).", "levels of the glass in our DFT code, once with HSE06 and twice with dielectric-dependent PBE0, 6 runs (118 atoms): 240 to 403 s each on 16 vCPUs (AMD EPYC, Intel Xeon).", "melt and quench of the film with PET-MAD, 16 runs (142 atoms): 2,464 to 4,456 s each on 4 vCPUs (AMD EPYC).", "relaxation of the sheet on the film with PET-MAD and D3, 16 runs (178 atoms): 464 to 859 s each on 4 vCPUs (AMD EPYC).", "r²SCAN+rVV10 relaxation of the stack in our DFT code, 16 runs (178 atoms): 74 to 267 s each on 16 vCPUs (AMD EPYC, Intel Xeon)."]}